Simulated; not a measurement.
{"formula": "Mg6PtSn2", "space_group": "Immm", "property": "optical response and colour of a metal", "method": {"name": "r²SCAN", "program": "dft", "known_error": "In our tests on 21 metals, its reflectance near 633 nm missed the measured one by 4 percentage points in the median, but by 19 to 28 in copper, TiN and AuAl₂, and in an earlier test by 38 in VN."}, "notes": ["The spectrum is that of independent particles, without local fields or spin–orbit coupling. The free electrons' damping isn't calculated, but taken as 0.1 eV. The transitions between bands are smeared by 0.1 eV, and their lifetimes, which would smooth peaks and dips, are left out.", "A reflectance is a flat surface's at normal incidence, and the colour is that of its mirror reflection in daylight. They and ε are means over polarisations. The film is free-standing and has that mean ε, and the sunlight is AM1.5G. The sphere is far smaller than the wavelength, and a value for a range is a mean over photon energy. The dip is the lowest clear local minimum from 390 to 750 nm, and its place is only rough.", "The lowest plasmon is taken as the first energy at which ε₁ rises through zero with an ε₂ under 2, or under 5 if that zero is sharp. The strongest peak of energy loss can lie far higher. Over 8 eV ε₁ often grazes zero, so the plasmon can be many eV wide, and another zero could have counted. Its energy hasn't been tested against measurement."], "values": {"unscreened_plasma_energy_of_free_electrons_eV": 4.04, "least_unscreened_plasma_energy_over_polarisations_eV": 3.85, "polarisation_of_plasmon_and_onset": "none, as they are those of the mean ε", "lowest_plasmon_eV": 12.1, "interband_onset_eV": null, "reflectance_percent": {"450 nm": 50, "550 nm": 40, "633 nm": 50, "650 nm": 53}, "permittivity_at_633_nm": {"ε1": -3.5, "ε2": 9.6}, "dip_in_reflectance": {"wavelength_nm": 570, "reflectance_percent": 37}, "interband_ε2": {"0.5 eV": 41, "0.75 eV": 28, "1 eV": 30, "1.25 eV": 31, "1.5 eV": 18, "2 eV": 8.9, "3 eV": 18, "5 eV": 4.1}, "plasmonic_quality_−ε1/ε2_at_633_nm": 0.36, "colour_CIELAB": {"L*": 71, "a*": 7, "b*": -8, "C*": 11}, "sunlight_absorbed_by_an_opaque_piece_percent": 43, "daylight_through_a_10_nm_film_percent": 39, "width_of_hyperbolic_range_eV": 0.0, "absorption_of_a_small_sphere_in_water_um2_per_um3": {"400 to 700 nm": 18, "700 to 1350 nm": 6.6}, "mean_interband_ε2_from_800_to_2500_nm": 29}, "structure": {"cell": {"a": 4.678, "b": 6.686, "c": 13.815}, "sites": [["Mg", "4g", 0, 0.219, 0], ["Mg", "8l", 0, 0.2592, 0.346], ["Pt", "2b", 0, 0.5, 0.5], ["Sn", "4j", 0.5, 0, 0.333]], "relaxed_in": "r²SCAN", "starting_structure": "a calculated one from the Alexandria database"}, "ground_state": {"method": "r²SCAN", "program": "dft", "energy_above_hull_meV_per_atom": 72, "magnetic_order": "none"}, "notes_on_the_results": {"notes": ["The free electrons' plasma energy is 4.04 eV (4.2 along a, 4.1 along b and 3.9 along c). The mean ε₁ first rises through zero at 2.09 eV, but with an ε₂ of 8.6 that is too damped to count as a plasmon. The lowest zero that is sharp, or has little loss, is the plasmon at 12.10 eV.", "Up to 8 eV, the mean ε₂ of the transitions between bands has a local peak of 18 at 3.0 eV. It is already over 1 at 0.3 eV, the lowest energy that is looked at, so no onset is given. A clear window, in which it stays under 1 just above the plasmon, is looked for only where the plasmon lies under 5 eV.", "At 633 nm, by axis, ε is 0.63 + 8.5i along a, −5.3 + 10i along b and −5.8 + 10i along c. Depending on the polarisation, it reflects 38% along a, 56% along b and 57% along c, a contrast of 19 points.", "Between 0.5 and 5 eV, a small sphere of it in water absorbs with its most prominent peak at 2.05 eV, where its cross-section for each volume is 22 μm² per μm³ and ε is −2.4 + 8.7i for the polarisation that absorbs most. By 5 eV that cross-section has risen further, to 125. The sphere's plasmon needs ε₁ near −3.5 and a small ε₂.", "From 2.41 eV to 2.98 eV, ε₁ is negative for one polarisation and positive for another, and that is the widest of several such stretches. But to count as hyperbolic it has to be larger in size than ε₂ in both, and no such range is 0.05 eV wide. Within that stretch it comes nearest at 2.80 eV, where ε is 19 + 22i along a, −2.2 + 13i along b and −2.7 + 12i along c."]}, "run_times": {"this_property": ["r²SCAN single point with independent-particle optics (9 atoms, 320 k-points, 160-point k-mesh for the optics, 120 bands, k·p interpolation between the k-points): 94 s on 4 vCPUs (AMD EPYC)."]}}